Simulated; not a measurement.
{"formula": "CaSO4", "space_group": "I4_1/amd", "property": "elastic stiffness", "method": {"name": "r²SCAN, from the stresses under strains of about 1% with the atoms relaxed, at 0 K", "program": "dft", "known_error": "In our tests of r²SCAN on semiconductors and insulators without moments, the bulk modulus was typically 6% from the measured one (167 crystals), and the shear modulus 4%, mostly too high (57)."}, "notes": ["The constants are the independent ones, in Voigt's notation, with x along a and y in the plane of a and b.", "The first three moduli are a polycrystal's, as Hill's means of Reuss's and Voigt's bounds, and they give the sound speeds and the Debye temperature. The hydrostatic bulk modulus is a single crystal's, in the limit of zero pressure. The minimum conductivity is Cahill's estimate of what vibrations alone would carry in the same solid fully disordered, at high temperature, and isn't the crystal's.", "An elastically stable crystal can still have unstable vibrations.", "The remaining notes are on the crystal's structure and ground state.", "The gap in r²SCAN is typically 20 to 30% too narrow, by our tests."], "caution": "Some of these results are doubtful; see the notes after them.", "values": {"bulk_modulus_GPa": 81.3, "shear_modulus_GPa": 34.8, "young_modulus_GPa": 91.3, "poisson_ratio": 0.31, "elastically_stable": true, "elastic_constants_GPa": {"C11": 150, "C12": 13.9, "C13": 52.3, "C33": 228, "C44": 45.5, "C66": 6.9}, "density_g_per_cm3": 3.05, "hydrostatic_bulk_modulus_GPa": 77.7, "bulk_modulus_bounds_GPa": [77.7, 85.0], "shear_modulus_bounds_GPa": [22.7, 46.9], "universal_anisotropy_index": 5.4, "bulk_over_shear_modulus": 2.34, "young_moduli_along_x_y_z_GPa": [138, 138, 194], "linear_compressibilities_along_x_y_z_per_TPa": [5.5, 5.5, 1.86], "longitudinal_sound_speed_km_per_s": 6.47, "transverse_sound_speed_km_per_s": 3.38, "mean_sound_speed_km_per_s": 3.78, "debye_temperature_K": 487, "minimum_lattice_thermal_conductivity_W_per_m_K": 1.4}, "measured": ["Measured on CaSO4 (anhydrite, Cmcm): Poisson's ratio 0.28 (isotropic polycrystal average).", "Measured on CaSO4 (Cmcm): Poisson's ratio 0.273 (295 K, Voigt-Reuss-Hill average of measured elastic constants).", "Measured on CaSO4 (anhydrite, Cmcm): Poisson's ratio 0.28 (isotropic polycrystalline average).", "Measured on CaSO4 (anhydrite, Cmcm): Young's modulus 87 GPa.", "Measured on CaSO4 (anhydrite, Cmcm): Young's modulus 79 GPa.", "Measured on CaSO4 (orthorhombic, Cmcm): bulk modulus 52.2 GPa (single crystal, 298 K, Reuss value from single-crystal elastic constants).", "Measured on CaSO4 (anhydrite, Cmcm): bulk modulus 54 GPa.", "Measured on CaSO4 (anhydrite, Cmcm): bulk modulus 56.1 GPa.", "Measured on CaSO4 (orthorhombic, Cmcm): density 2.96 g/cm³ (298 K).", "Measured on CaSO4 (anhydrite, Cmcm): density 3 g/cm³ (from specific gravity).", "Measured on CaSO4 (anhydrite, Cmcm): density 2.95 g/cm³ (given as specific gravity).", "Measured on CaSO4 (anhydrite, Cmcm): longitudinal speed of sound 6.15 km/s.", "Measured on CaSO4 (Cmcm): longitudinal speed of sound 5.631 km/s (295 K, Voigt-Reuss-Hill average of measured elastic constants).", "Measured on CaSO4 (anhydrite, Cmcm): shear modulus 29.3 GPa (single crystal, 298 K, isotropic average).", "Measured on CaSO4 (anhydrite, Cmcm): shear modulus 33.6 GPa.", "Measured on CaSO4 (anhydrite, Cmcm): shear modulus 29.3 GPa (298 K, Voigt-Reuss-Hill average).", "Measured on CaSO4 (anhydrite, Cmcm): transverse speed of sound 3.37 km/s.", "Measured on CaSO4 (Cmcm): transverse speed of sound 3.15 km/s (from the bulk and shear moduli).", "Measured on CaSO4 (anhydrite, Cmcm): transverse speed of sound 3.13 km/s (isotropic polycrystalline average)."], "structure": {"origin_choice": 2, "cell": {"a": 6.999, "c": 6.06}, "sites": [["Ca", "4a", 0, 0.75, 0.125], ["S", "4b", 0, 0.25, 0.375], ["O", "16h", 0, 0.0812, 0.2279]], "relaxed_in": "r²SCAN", "starting_structure": "a calculated one from the Alexandria database"}, "ground_state": {"method": "r²SCAN", "program": "dft", "energy_above_hull_meV_per_atom": 16, "magnetic_order": "none"}, "notes_on_the_results": {"notes": ["The crystal is so anisotropic that its polycrystal's shear modulus, and what follows from that, is only a rough guide.", "The remaining notes are on the crystal's structure and ground state.", "The crystal lies 16 meV per atom above another structure of this formula, a measured one (COD 9017811) in space group Cmcm."]}, "run_times": {"this_property": ["r²SCAN relaxation in a fixed cell for the elastic constants, 2 runs (12 atoms, 5×5×5 k-mesh): 11 s (5 steps) and 13 s (6 steps) on 16 vCPUs (Intel Xeon).", "r²SCAN relaxation in a fixed cell for the elastic constants, 3 runs (12 atoms, 5×5×5 k-mesh): from 8 s (1 step) to 17 s (4 steps) on 4 vCPUs (Intel Xeon), summing to 42 s.", "Together these used 9.2 vCPU-minutes."]}}